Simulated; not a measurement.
{"formula": "Ti2Ru4Ga3", "space_group": "P-3m1", "property": "electric field gradients and quadrupole couplings", "method": {"name": "r²SCAN", "program": "dft", "known_error": "In our tests on 74 crystals, 83 quadrupole couplings of various elements lay typically 10% from the measured ones, and within 25% four times in five, though small ones can be far off."}, "notes": ["The gradients are for atoms at rest. Vzz is the tensor's principal value of largest size. A coupling is the size of eQVzz/h, for the isotope's tabulated quadrupole moment Q (Stone, IAEA, INDC(NDS)-0833, 2021). A site's number counts its element's sites in the structure's order."], "caution": "Some of these results are doubtful; see the notes after them.", "values": {"sites": {"Ti": {"Vzz_1e21_V_per_m2": 1.82, "asymmetry": 0.0, "isotope": "49Ti", "quadrupole_coupling_size_MHz": 10.9, "highest_NQR_line_MHz": 2.33}, "Ru1": {"Vzz_1e21_V_per_m2": -1.89, "asymmetry": 0.0, "isotope": "101Ru", "quadrupole_coupling_size_MHz": 21.1, "highest_NQR_line_MHz": 6.32}, "Ru2": {"Vzz_1e21_V_per_m2": 0.18, "asymmetry": 0.0, "isotope": "101Ru", "quadrupole_coupling_size_MHz": 1.99, "highest_NQR_line_MHz": 0.597}, "Ga1": {"Vzz_1e21_V_per_m2": -0.2, "asymmetry": 0.0, "Vzz_axis": "along c (towards a neighbouring Ru)", "isotope": "69Ga", "quadrupole_coupling_size_MHz": 0.824, "highest_NQR_line_MHz": 0.412}, "Ga2": {"Vzz_1e21_V_per_m2": -0.32, "asymmetry": 0.0, "Vzz_axis": "along c (along its bonds to Ru and Ti)", "isotope": "69Ga", "quadrupole_coupling_size_MHz": 1.34, "highest_NQR_line_MHz": 0.669}}}, "structure": {"cell": {"a": 4.276, "c": 7.985}, "sites": [["Ti", "2d", "1/3", "2/3", 0.2136], ["Ru", "2c", 0, 0, 0.3361], ["Ru", "2d", "1/3", "2/3", 0.8919], ["Ga", "1a", 0, 0, 0], ["Ga", "2d", "1/3", "2/3", 0.5666]], "relaxed_in": "r²SCAN", "starting_structure": "a calculated one from the Alexandria database"}, "ground_state": {"method": "r²SCAN", "program": "dft", "energy_above_hull_meV_per_atom": 53, "magnetic_order": "none"}, "notes_on_the_results": {"notes": ["By Löwdin's projections, Ga1's p orbital along the axis of Vzz holds 0.85 electrons, and the two across it 0.81 each on average; Ga2's p orbital along the axis of Vzz holds 0.81 electrons, and the two across it 0.78 each on average. These counts move charge from anions to cations, so they compare only between sites with like neighbours, and to about 0.03 electron. In our tests an imbalance of under 0.2 electron followed the gradient poorly.", "At Ti, Ru1 and Ru2, a coarser mesh of k-points may change the gradient by up to a quarter, or by 0.04 × 10²¹ V/m² where it is small."]}, "run_times": {"this_property": ["r²SCAN single point with electric field gradients, 2 runs (9 atoms): 8 s (1,800 k-points) and 21 s (3,600 k-points) on 16 vCPUs (AMD EPYC).", "r²SCAN single point (9 atoms, 972 k-points): 32 s on 4 vCPUs (AMD EPYC).", "Together these used 9.9 vCPU-minutes."]}}